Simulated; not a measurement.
{"formula": "Rb3Ti3O(PO4)3(P2O7)", "space_group": "Pca2_1", "property": "relaxed structure and ground state", "method": {"name": "RPBE", "program": "dft", "in_general": "The crystal is relaxed with density functional theory in a plane-wave PAW code, using RPBE, a GGA functional, with spin. DFT starts from a learned potential's guess (PET-MAD or PET-OMat) where that lies near the starting structure, and from the starting structure too where the guess goes far. A few collinear magnetic orders are tried wherever a moment survives, and the relaxation keeps the starting symmetry unless such an order lowers it. All this is at 0 K, for perfectly ordered crystals, without zero-point energy, spin–orbit coupling, a Hubbard U or long-range dispersion forces."}, "values": {"volume_Å3_per_atom": 14.95, "density_g_per_cm3": 3.13, "formation_energy_eV_per_atom": -2.372, "band_gap_eV": 2.52, "least_direct_gap_eV": 2.55, "magnetic_order": "none"}, "structure": {"cell": {"a": 18.904, "b": 6.428, "c": 15.256}, "sites": [["Rb", "4a", 0.1497, 0.1396, 0], ["Rb", "4a", 0.1508, 0.1404, 0.5559], ["Rb", "4a", 0.1744, 0.1681, 0.2783], ["Ti", "4a", 0.047, 0.7438, 0.1589], ["Ti", "4a", 0.049, 0.744, 0.3938], ["Ti", "4a", 0.1455, 0.7512, 0.7791], ["P", "4a", -0.003, 0.2466, 0.4256], ["P", "4a", 0.0065, 0.7535, 0.6272], ["P", "4a", 0.0998, 0.2545, 0.7781], ["P", "4a", 0.2245, 0.6487, 0.1253], ["P", "4a", 0.2256, 0.6493, 0.4337], ["O", "4a", 0.0222, 0.7558, 0.0234], ["O", "4a", 0.0258, 0.7559, 0.5293], ["O", "4a", 0.0395, 0.4411, 0.1505], ["O", "4a", 0.0418, 0.0567, 0.1511], ["O", "4a", 0.0429, 0.4413, 0.4022], ["O", "4a", 0.0451, 0.0567, 0.4015], ["O", "4a", 0.0541, 0.2525, 0.8626], ["O", "4a", 0.0556, 0.2527, 0.6925], ["O", "4a", 0.0718, 0.7584, 0.8686], ["O", "4a", 0.0687, 0.7475, 0.2758], ["O", "4a", 0.0758, 0.7586, 0.6836], ["O", "4a", 0.15, 0.7524, 0.1292], ["O", "4a", 0.1477, 0.4521, 0.7787], ["O", "4a", 0.151, 0.065, 0.7787], ["O", "4a", 0.1522, 0.7538, 0.4194], ["O", "4a", 0.2195, 0.761, 0.8742], ["O", "4a", 0.2247, 0.4146, 0.1271], ["O", "4a", 0.2262, 0.4153, 0.4312], ["O", "4a", 0.2451, 0.7405, 0.5318], ["O", "4a", 0.2264, 0.7595, 0.6924]], "relaxed_in": "RPBE", "starting_structure": "a measured one from the Crystallography Open Database", "before_relaxation": {"space_group": "Pca2_1", "cell": {"a": 18.281, "b": 6.293, "c": 14.773}, "sites": [["Rb", "4a", 0.1493, 0.1345, 0], ["Rb", "4a", 0.1544, 0.1315, 0.5541], ["Rb", "4a", 0.1751, 0.1556, 0.2783], ["Ti", "4a", 0.0444, 0.7429, 0.1531], ["Ti", "4a", 0.051, 0.7427, 0.3904], ["Ti", "4a", 0.1474, 0.7527, 0.7808], ["P", "4a", 0.0018, 0.246, 0.4208], ["P", "4a", 0.0098, 0.7555, 0.6241], ["P", "4a", 0.1029, 0.2556, 0.7772], ["P", "4a", 0.2228, 0.645, 0.1281], ["P", "4a", 0.2265, 0.6449, 0.4366], ["O", "4a", 0.0163, 0.7577, 0.0199], ["O", "4a", 0.0284, 0.7577, 0.5237], ["O", "4a", 0.0357, 0.4382, 0.1477], ["O", "4a", 0.0393, 0.0532, 0.1478], ["O", "4a", 0.0494, 0.4421, 0.396], ["O", "4a", 0.0506, 0.0568, 0.396], ["O", "4a", 0.054, 0.2557, 0.8624], ["O", "4a", 0.0594, 0.2524, 0.6902], ["O", "4a", 0.0672, 0.7606, 0.862], ["O", "4a", 0.071, 0.748, 0.269], ["O", "4a", 0.0819, 0.7624, 0.6776], ["O", "4a", 0.1481, 0.7482, 0.1167], ["O", "4a", 0.1518, 0.4552, 0.78], ["O", "4a", 0.1548, 0.0643, 0.7798], ["O", "4a", 0.1546, 0.7575, 0.4126], ["O", "4a", 0.2128, 0.7625, 0.887], ["O", "4a", 0.2221, 0.4075, 0.1323], ["O", "4a", 0.2277, 0.4116, 0.4312], ["O", "4a", 0.2347, 0.7253, 0.5399], ["O", "4a", 0.2357, 0.7586, 0.7039]]}}, "measured": ["The calculation began from the structure of COD 2010096 (Duhlev, Acta Crystallographica Section C, 1994, doi:10.1107/S010827019400079X)."], "notes_on_the_results": {"notes": ["Relaxed Rb₃Ti₃O(PO₄)₃(P₂O₇): space group Pca2_1, 124 atoms in the primitive cell, 14.95 Å³ per atom, 3.13 g/cm³", "Neighbours: Rb1 and Rb2 have 11 O at 2.85 to 3.52 Å [1 more O at 3.66 Å]. Rb3 has 12 O at 2.96 to 3.66 Å [1 more O at 3.83 Å]. Ti1, Ti2 and Ti3 have 6 O at 1.83 to 2.12 Å [TiO₆ octahedron, uneven bonds, angles 84 to 95°]. P1, P2, P3, P4 and P5 have 4 O at 1.50 to 1.65 Å. O1, O2, O3, O5 and O20 have 1 P at 1.54 to 1.56 Å, 1 Ti at 1.95 to 2.12 Å (P–O–Ti 148 to 177°) and 2 Rb at 3.38 to 3.66 Å. O4, O6, O12 and O15 have 1 P at 1.56 to 1.57 Å, 1 Ti at 1.99 to 2.02 Å (P–O–Ti 144 to 153°) and 2 Rb at 3.13 to 3.54 Å. O7 and O8 have 1 P at 1.55 Å, 1 Ti at 2.01 Å (P–O–Ti 137 to 138°) and 1 Rb at 2.85 to 2.86 Å. O9, O11 and O16 have 1 P at 1.55 to 1.57 Å, 1 Ti at 1.95 to 2.02 Å (P–O–Ti 150 to 169°) and 1 Rb at 3.37 to 3.49 Å. O10 has 2 Ti at 1.83 and 1.84 Å (155° apart) and 1 Rb at 3.36 Å. O13 has 1 P at 1.56 Å and 1 Ti at 1.92 Å (P–O–Ti 143°). O14 has 1 P at 1.56 Å, 1 Ti at 2.02 Å (P–O–Ti 139°) and 3 Rb (1 at 3.37, 1 at 3.41 and 1 at 3.43 Å). O17 and O18 have 1 P at 1.50 to 1.51 Å and 3 Rb at 2.96 to 3.13 Å. O19 has 2 P at 1.65 Å (137° apart) and 2 Rb at 3.15 and 3.28 Å. The shortest Ti–Ti distance is 3.58 Å, Rb–P 3.59 Å and Rb–Rb 3.87 Å.", "Formation energy: −2.372 eV per atom, from bcc Rb (space group Im-3m), hcp Ti (space group P6_3/mmc), black P (space group Cmce; measured enthalpies usually start from red P or else from white P, which lies higher) and O₂ molecules.", "Magnetism: no moments survive from a start with parallel spins.", "Band gap (RPBE): 2.52 eV, indirect, from Γ to a point near k = (0, 0.3, 0). At their nearest, the two edges' k-points lie 0.29 Å⁻¹ apart. The least direct gap is 2.55 eV, at Γ. Here k is in the reciprocal axes of the conventional cell."]}, "run_times": {"this_calculation": ["The learned potential PET-MAD, first guess at the structure, which DFT may not use (124 atoms): 45 s on 4 vCPUs (AMD EPYC).", "RPBE single point (124 atoms, 6 k-points, spin-polarised): 61 s on 16 vCPUs (AMD EPYC).", "RPBE relaxation, 3 runs (124 atoms): from 99 s (6 k-points, 10 steps) to 2.7 min (6 k-points, 7 steps) on 16 vCPUs, summing to 6.7 min.", "RPBE single point with band energies, 3 runs (124 atoms, 6 k-points): from 77 s (bands at 15 k-points) to 1.9 min (bands at 25 k-points) on 16 vCPUs (AMD EPYC), summing to 4.7 min.", "Together these used 3.4 vCPU-hours."]}}